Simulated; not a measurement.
{"formula": "AgCu3S2", "space_group": "Ibam", "property": "elastic stiffness", "method": {"name": "r²SCAN, from the stresses under strains of about 1% with the atoms relaxed, at 0 K", "program": "dft", "known_error": "In our tests of r²SCAN on semiconductors and insulators without moments, the bulk modulus was typically 6% from the measured one (167 crystals), and the shear modulus 4%, mostly too high (57)."}, "notes": ["The constants are the independent ones, in Voigt's notation, with x along a and y in the plane of a and b.", "The first three moduli are a polycrystal's, as Hill's means of Reuss's and Voigt's bounds, and they give the sound speeds and the Debye temperature. The hydrostatic bulk modulus is a single crystal's, in the limit of zero pressure. The minimum conductivity is Cahill's estimate of what vibrations alone would carry in the same solid fully disordered, at high temperature, and isn't the crystal's.", "An elastically stable crystal can still have unstable vibrations.", "The remaining notes are on the crystal's structure and ground state.", "r²SCAN puts Cu's and Ag's filled d levels too high, so such a compound's gap is typically 0.6 to 1.1 eV too narrow, and can close."], "structure": {"cell": {"a": 7.308, "b": 9.159, "c": 6.811}, "sites": [["Ag", "4a", 0, 0, 0.25], ["Cu", "4d", 0.5, 0, 0], ["Cu", "8e", 0.25, 0.25, 0.25], ["S", "8j", 0.2428, 0.1091, 0]], "relaxed_in": "r²SCAN", "starting_structure": "a calculated one from the Alexandria database"}, "values": {"bulk_modulus_GPa": 57.7, "shear_modulus_GPa": 6.2, "young_modulus_GPa": 17.8, "poisson_ratio": 0.45, "elastically_stable": true, "elastic_constants_GPa": {"C11": 77.5, "C12": 52.8, "C13": 69.5, "C22": 54.0, "C23": 63.0, "C33": 92.9, "C44": 12.8, "C55": 4.8, "C66": 4.0}, "density_g_per_cm3": 5.28, "hydrostatic_bulk_modulus_GPa": 49.3, "bulk_modulus_bounds_GPa": [49.3, 66.1], "shear_modulus_bounds_GPa": [5.4, 6.9], "universal_anisotropy_index": 1.8, "bulk_over_shear_modulus": 9.37, "young_moduli_along_x_y_z_GPa": [22.7, 10.0, 17.0], "linear_compressibilities_along_x_y_z_per_TPa": [3.98, 26.5, -10.2], "longitudinal_sound_speed_km_per_s": 3.53, "transverse_sound_speed_km_per_s": 1.08, "mean_sound_speed_km_per_s": 1.23, "debye_temperature_K": 137, "minimum_lattice_thermal_conductivity_W_per_m_K": 0.44}, "ground_state": {"method": "r²SCAN", "program": "dft", "energy_above_hull_meV_per_atom": 92, "magnetic_order": "none"}, "run_times": {"this_property": ["r²SCAN relaxation in a fixed cell for the elastic constants, 7 runs (12 atoms, 6×6×6 k-mesh): from 12 s (1 step) to 27 s (4 steps) on 16 vCPUs (AMD EPYC), summing to 2.3 min."]}}